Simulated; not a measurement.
{"formula": "AgInAl4Te8", "space_group": "C2", "property": "surface energy and band edges", "of": {"face": "(1 1 0)", "terminations": ["half a plane of Te, with AgAl2 at 2.65 Å beneath it as cut", "half a plane of Te, with Te at 0.22 Å beneath it as cut"]}, "method": {"name": "r²SCAN+rVV10 on a slab, with HSE06 for the band edges that are marked so", "program": "dft", "known_error": "We haven't tested such a face's values against measurement."}, "notes": ["The cut leaves half of one plane on each side, and a face that ends in a whole plane can have very different values.", "The cut breaks 3.1 Al–Te (2.68 to 2.69 Å), 2.4 In–Te (2.82 to 2.83 Å) and 1.6 Ag–Te (2.77 Å) bonds per nm², for the two new faces together.", "The slab's two sides differ, so its energy and stress are their means, and any pair of numbers is in the order of the terminations.", "The slab is bare and stoichiometric. A learned potential (PET-OMat) chose its cut and starting positions, from which r²SCAN+rVV10 relaxed it, with its middle held. A reconstruction may have been missed.", "The remaining notes are on the crystal's structure and ground state.", "r²SCAN+rVV10 puts Cu's and Ag's filled d levels too high, so such a compound's gap is typically 0.6 to 1.1 eV too narrow, and can close.", "With spin–orbit coupling a gap in r²SCAN+rVV10 is usually too narrow, so it needn't be nearer the real one than the gap without."], "caution": "Some of these results are doubtful; see the notes after them.", "structure": {"cell": {"a": 8.695, "b": 11.82, "c": 8.694, "beta": 90.23}, "sites": [["Ag", "2a", 0, 0, 0], ["In", "2b", 0, 0.5066, 0.5], ["Al", "2a", 0, 0.5156, 0], ["Al", "2b", 0, 0.9905, 0.5], ["Al", "4c", 0.2397, 0.7537, 0.2458], ["Te", "4c", 0.007, 0.3678, 0.2355], ["Te", "4c", 0.0167, 0.8642, 0.7416], ["Te", "4c", 0.2315, 0.1399, 0.4889], ["Te", "4c", 0.2447, 0.6399, 0.9903]], "relaxed_in": "r²SCAN+rVV10", "starting_structure": "a calculated one from the Materials Project", "slab": {"atoms": 84, "thickness_A": 21.0, "surface_cell": {"a": 8.69, "b": 14.67, "gamma": 89.9}}}, "values": {"mean_surface_energy_J_per_m2": 0.58, "ionisation_energy_eV": null, "electron_affinity_eV": null, "mean_tensile_surface_stress_averaged_over_directions_N_per_m": 0.5, "outer_atoms_move_out_from_slab_middle_A": [{"Te": {"least": -0.15, "greatest": 0.06}}, {"Te": {"least": -0.2, "greatest": 0.29}}]}, "ground_state": {"method": "r²SCAN+rVV10", "program": "dft", "energy_above_hull_meV_per_atom": 0, "magnetic_order": "none"}, "notes_on_the_results": {"notes": ["Once relaxed, the slab seems to have an electric field inside, which tilts its levels from one face to the other. So its levels are unreliable, and aren't given as values.", "Relaxing forms new In–Al bonds of 2.76 Å.", "It moves In atoms by up to 3.7 Å, so the values are of a face that has rearranged, and may no longer end as it was cut.", "The slab has a gap of at most 0.2 eV, because its faces have states of their own or charge passes between them. Moments or a larger reconstruction could widen the gap and lower the energy.", "The values leave out spin–orbit coupling, which takes the crystal's gap from 0.82 to 0.67 eV, and can move both band edges."]}, "run_times": {"this_property": ["The learned potential PET-OMat, first guess at the structure, which DFT may not use (14 atoms): 8 s on 4 vCPUs (AMD EPYC).", "The learned potential PET-OMat, screening and relaxations of candidate slabs, 3 runs (at most 128 atoms): from 1.8 min (1 face) to 7.9 min (17 faces) on 16 vCPUs (AMD EPYC), summing to 13 min.", "r²SCAN+rVV10 relaxation in a fixed cell, 9 runs (cell with vacuum): from 28 s (28 atoms, 9 k-points, 6 steps) to 9.3 min (84 atoms, 15 k-points, 6 steps) on 16 vCPUs (AMD EPYC), summing to 32 min.", "r²SCAN+rVV10 single point, 23 runs: from 12 s (14 atoms, 4×4×4 k-mesh) to 5.4 min (84 atoms, 28 k-points, cell with vacuum) on 16 vCPUs (AMD EPYC), summing to 36 min.", "r²SCAN+rVV10 single point with band energies, 4 runs (cell with vacuum): from 82 s (42 atoms, 16 k-points, bands at 20 k-points) to 8.6 min (84 atoms, 28 k-points, bands at 17 k-points) on 16 vCPUs (AMD EPYC), summing to 18 min.", "r²SCAN+rVV10 single point with band energies, 2 runs (14 atoms, 45 k-points, bands at 1 k-point): 20 to 27 s each on 4 vCPUs (AMD EPYC).", "HSE06 single point with band energies (14 atoms, 45 k-points, bands at 3 k-points): 44 s on 32 vCPUs (AMD EPYC).", "HSE06 single point (14 atoms, 45 k-points): 2.2 min on 32 vCPUs (AMD EPYC).", "HSE06 single point, 4 runs (cell with vacuum): from 2.0 min (28 atoms, 9 k-points) to 11 min (56 atoms, 6 k-points) on 16 vCPUs (AMD EPYC), summing to 24 min.", "Together these used 35 vCPU-hours.", "These runs were for 4 cuts of its faces together."]}}